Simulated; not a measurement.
{"formula": "Ba2AgAu4Ge3", "space_group": "P-4m2", "property": "orbital make-up of the electronic states", "method": {"name": "r²SCAN, with Löwdin's projections of the states", "program": "our DFT code", "known_error": "In our tests on 61 crystals, our DFT code and VASP agreed within 0.05 eV on a centre and 1 point on a share nine times in ten, but another choice of orbitals often changes a share by 10 to 60% of itself, and typically moves a centre by 0.1 eV, or by 0.3 for an early metal's d and 0.7 for a metal's p."}, "notes": ["Our DFT code projects the states on free atoms' orbitals, made orthogonal by Löwdin's method, and our own script averages over energy, so counts and shares are approximate.", "A shell's centre is the mean energy of the middle 80% of its filled states, over all its element's atoms, and its marks are the means around their 10% and 90% points. Its count includes its share of the bonds, so a formally empty shell has one too.", "Energies are from the Fermi level, and states are counted down to −12 eV, or −17 for Ba 5p, Ge 4s and Ge 4p. A shell may have gaps between its marks, so its centre is a mean and needn't be a level. Weight in a distant band can pull a mark far out, and the centre too.", "Densities of states are of both spins, and are converged to about 5%, except beside narrow peaks and in dips. Those at the Fermi level are averaged over about 0.1 eV, so beside a steep edge they take in its tail.", "The rest of the states lies in shells that aren't named, such as most elements' outer s, or in no orbital, as between the atoms. Most metals' empty p shells aren't projected on, so their neighbours' counts and shares take in part of that weight.", "The empty d shell of Ba is projected on for the shares, and not for the counts.", "The d shell of Ba is wide enough to take in part of the neighbours' states, so its weight at the Fermi level can be too high.", "These states are calculated without spin–orbit coupling, which would split Au 5d and Ba 5p."], "values": {"filled_shells": {"Ba 5p": {"electrons_per_atom": 6.0, "centre_eV": -13.49, "lower_mark_eV": -13.6, "upper_mark_eV": -12.7}, "Ag 4d": {"electrons_per_atom": 9.9, "centre_eV": -4.71, "lower_mark_eV": -5.8, "upper_mark_eV": -3.3}, "Au 5d": {"electrons_per_atom": 9.7, "centre_eV": -4.77, "lower_mark_eV": -5.8, "upper_mark_eV": -3.3}, "Ge 4s": {"electrons_per_atom": 1.7, "centre_eV": -8.35, "lower_mark_eV": -9.9, "upper_mark_eV": -2.4}, "Ge 4p": {"electrons_per_atom": 3.3, "centre_eV": -2.88, "lower_mark_eV": -6.0, "upper_mark_eV": -0.4}}, "states_at_the_fermi_level_per_eV_per_atom": 0.41, "mean_states_per_eV_per_atom_in_ranges_from_the_fermi_level": {"−1.5 to 0 eV": 0.45, "−0.3 to 0 eV": 0.4, "0 to 0.3 eV": 0.38, "0 to 1.5 eV": 0.35}, "shares_at_the_fermi_level_percent": {"Ge 4p": 46, "Ba 5d": 22, "Au 5d": 13, "Ge 4s": 4, "Ag 4d": 1, "the rest": 15}, "states_at_the_fermi_level_per_eV_per_atom_of_its_element": {"Ba 5d": 0.45, "Ag 4d": 0.042, "Au 5d": 0.13, "Ge 4s": 0.051, "Ge 4p": 0.62}}, "structure": {"cell": {"a": 4.678, "c": 10.547}, "sites": [["Ba", "2g", 0, 0.5, 0.2498], ["Ag", "1a", 0, 0, 0], ["Au", "1c", 0.5, 0.5, 0.5], ["Au", "1d", 0, 0, 0.5], ["Au", "2g", 0, 0.5, 0.8682], ["Ge", "1b", 0.5, 0.5, 0], ["Ge", "2g", 0, 0.5, 0.6224]], "relaxed_in": "r²SCAN", "starting_structure": "a calculated one from the Alexandria database"}, "ground_state": {"method": "r²SCAN", "program": "our DFT code", "energy_above_hull_meV_per_atom": 23, "magnetic_order": "none"}, "notes_on_the_results": {"notes": ["Within 1.5 eV of the Fermi level the density of states, per eV and atom and averaged over about 0.1 eV, is highest (0.58) at −0.50 eV. Within 1.5 eV of the Fermi level it is lowest (0.29) at +0.55 eV."]}, "run_times": {"this_property": ["Our DFT code, r²SCAN single point with density of states, 2 runs (10 atoms, 256 k-points, 1,372-point k-mesh for the density of states): 43 to 49 s each on 16 vCPUs (AMD EPYC).", "Of these, the runs added for the analysis of the shells (methods run: r²SCAN) used 11 vCPU-minutes.", "Of these, the runs added for the analysis of the Fermi level (methods run: r²SCAN) used 13 vCPU-minutes.", "A calculation may also rest on runs that weren't added for it."]}}